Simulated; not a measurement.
{"formula": "HfMn6Sn6", "space_group": "P6/mmm", "property": "magnetic moments under pressure", "method": {"name": "r²SCAN, from cells of slightly less and more volume with the shape and atoms relaxed, at 0 K", "program": "dft", "known_error": "In our tests of r²SCAN on three strongly magnetic metals, the net moment's fall with pressure was within 12% of the measured one in two of them, but three times too small in YFe₂, and in 29 crystals whose d ln m/d ln V was 1 or more, another meta-GGA found no magnetic order in half, and typically differed by a factor of two in the rest."}, "notes": ["r²SCAN can give V, Cr or Mn moments that are too large, or that the real metal lacks, and may then make it far too soft. In one test, on ten metals in which a third or more of the atoms were of those elements and had at least 1 μB, three bulk moduli were 24 to 43% below the measured ones, and the rest within 18%.", "The values leave out spin–orbit coupling.", "The remaining notes are on the crystal's structure and ground state.", "r²SCAN can give a metal moments that are too large, or that the real one lacks, and can choose the wrong order.", "r²SCAN's large moments on Mn made several metals' volumes over 5% too large in our tests."], "structure": {"cell": {"a": 5.544, "c": 9.123}, "sites": [["Hf", "1a", 0, 0, 0], ["Mn", "6i", 0.5, 0, 0.2449], ["Sn", "2c", "1/3", "2/3", 0], ["Sn", "2d", "1/3", "2/3", 0.5], ["Sn", "2e", 0, 0, 0.3279]], "relaxed_in": "r²SCAN", "starting_structure": "a calculated one from the Materials Project"}, "values": {"log_moment_slope_with_log_volume": 0.94, "hydrostatic_bulk_modulus_GPa": 64.9}, "ground_state": {"method": "r²SCAN", "program": "dft", "energy_above_hull_meV_per_atom": 13, "magnetic_order": "antiferromagnetic"}, "notes_on_the_results": {"notes": ["With 2% less and more volume (steps of 0.02 in ln V), and the shape and atoms relaxed, in the same magnetic order, the pressure changes by +1.34 and −1.26 GPa, which is a bulk modulus of 64.9 GPa. Each 1% of volume changes a by 0.36% and c by 0.28%.", "The integral of the spin density's size, which is 1.85 μB per atom, changes by −2.01% when squeezed and by +1.77% when stretched, so d ln m/d ln V is 0.94."]}, "run_times": {"this_property": ["r²SCAN relaxation in a fixed cell, 5 runs (26 atoms, 243 k-points, spin-polarised): from 39 s (1 step) to 89 s (3 steps) on 16 vCPUs (AMD EPYC), summing to 5.2 min."]}}